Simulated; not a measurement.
{"formula": "K2Na3TlO4", "space_group": "Pnnm", "property": "Bader charges", "method": {"name": "r²SCAN, with Bader's analysis of the density", "program": "our DFT code", "known_error": "In our tests on over 100 crystals, our DFT code's and VASP's mean charges of an element differed by 0.01 e in the median, and by about 0.3 e at most, in perchlorates, where our DFT code's match a calculation with all the electrons."}, "notes": ["A Bader charge is not an oxidation state: in a salt it's usually smaller, and in an alloy it also counts how the atoms share the space.", "Our own script averages the atoms' charges, and gives any maximum of the density on a bond between two like atoms of a non-metal or metalloid to those atoms.", "The values leave out spin–orbit coupling.", "The remaining notes are on the crystal's structure and ground state.", "A real form can lie above another if it is made at high pressure or temperature. DFT can also misrank two forms, as r²SCAN puts rutile above anatase, and hcp Co above bcc.", "The gap in r²SCAN is typically 20 to 30% too narrow, by our tests."], "caution": "The crystal's structure or ground state is in some doubt; see the notes after the results.", "values": {"mean_charges_e": {"K": 0.81, "Na": 0.84, "Tl": 1.23, "O": -1.35}, "mean_basin_volumes_Å3": {"K": 20.6, "Na": 8.8, "Tl": 21.4, "O": 20.0}}, "structure": {"cell": {"a": 9.221, "b": 9.551, "c": 7.678}, "sites": [["K", "4e", 0, 0, 0.2462], ["K", "4g", 0.2625, 0.2503, 0], ["Na", "4g", 0.2598, 0.9148, 0], ["Na", "8h", 0.0162, 0.3484, 0.2507], ["Tl", "4g", 0.227, 0.6197, 0], ["O", "4g", 0.0477, 0.7775, 0], ["O", "4g", 0.4393, 0.7224, 0], ["O", "8h", 0.1982, 0.5151, 0.2455]], "relaxed_in": "r²SCAN", "starting_structure": "a calculated one from the Materials Project"}, "ground_state": {"method": "r²SCAN", "program": "our DFT code", "energy_above_hull_meV_per_atom": 6, "magnetic_order": "none"}, "notes_on_the_results": {"notes": ["The remaining notes are on the crystal's structure and ground state.", "The crystal lies 6 meV per atom above another structure of this formula, one from our own calculations in space group P2_1/m."]}, "run_times": {"this_property": ["Our DFT code, r²SCAN single point with Bader charges (40 atoms, 72 k-points): 23 s on 16 vCPUs (AMD EPYC)."]}}